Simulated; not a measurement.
{"formula": "Cs2NaGeAs2", "space_group": "Ibam", "property": "band gap", "method": {"name": "HSE06, without phonons or spin–orbit coupling", "program": "dft", "known_error": "In our tests HSE06 closed several narrow gaps, of up to 0.3 eV, and an optical one of 0.75 eV. A zero can also be false where the real crystal has a lower symmetry."}, "structure": {"cell": {"a": 6.914, "b": 16.106, "c": 6.759}, "sites": [["Cs", "8j", 0.2303, 0.1752, 0], ["Na", "4a", 0, 0, 0.25], ["Ge", "4b", 0.5, 0, 0.25], ["As", "8j", 0.2102, 0.413, 0]], "relaxed_in": "r²SCAN+rVV10", "starting_structure": "a calculated one from the Alexandria database"}, "values": {"band_gap_eV": 0.0}, "ground_state": {"method": "r²SCAN+rVV10", "program": "dft", "energy_above_hull_meV_per_atom": 63, "band_gap_eV": 0.0, "magnetic_order": "none"}, "run_times": {"this_property": ["HSE06 single point with band energies (12 atoms, 48 k-points, bands at 5 k-points): 35 s on 16 vCPUs (Intel Xeon)."]}}